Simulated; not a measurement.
{"property": "core-level binding energies and their shifts (XPS)", "surface": "bare RuAl(110)", "species": "CF (carbon monofluoride), after a reaction on the surface. It is split into C (bonded to the surface's Al and Ru) and F (bonded to the surface's Al and Ru). Within the adsorbate 1 C–F bond opened.", "structure_from": "r²SCAN+rVV10 in our DFT code relaxed it, after a search with a learned potential. That search was for the whole adsorbate and met this product on the way, so other products may lie lower, and the barrier to it wasn't calculated. In that functional it lies at -6.40 eV from the clean slab and the free adsorbate.", "series": ["Core levels of the products of the adsorption of CFx on bare RuAl(110), changing the number of F", "Core levels of the products of the adsorption of CF on bare silicides and aluminides, changing the compound"], "slab": "The slab was cut from the bulk crystal, with 4 atomic layers. The lowest 2 are held at the bulk's places. Here its cell has 32 Ru, 32 Al, C and F in all, on 1.00 nm², which makes 1.00 of the added species per nm².", "definition": "A binding energy is the energy that takes one electron out of that atom's core shell, with the other electrons relaxed and the nuclei held, as in the main line of an X-ray photoelectron spectrum (XPS). It counts from the Fermi level. For a shift from a gas, the clean face's work function is added. A shift is this line less the other, so that a positive one is a higher binding energy. Its initial-state part is the change in the depth of the shell's Kohn–Sham level without a hole, and its final-state part is the rest, which is negative where the hole is better screened. Satellites, multiplets and vibrations are left out.", "method": "Plane-wave PAW DFT in VASP 6.6.1, in r²SCAN, RPBE and PBEsol, all on that one structure, with a cutoff of 450 eV, real-space projectors, Gaussian smearing of 0.15 eV, a Γ-centred 3×3 mesh, and the Coulomb kernel cut off across the vacuum. The PAW files are Ru, Al_GW, C and F. Each energy is the difference of two self-consistent total energies, with and without the hole (ΔSCF). The hole is spherical and has no spin, and the rest of the core is frozen. The runs have no spin. The electron goes to the Fermi level. Our own classical correction, for a charge and its mirror image with the calculated dipole, takes out the repulsion of the hole's periodic images. Charges are Bader's, from critic2, and count the hole's own. They're only a rough guide to a shift, since a hole makes its atom's basin swell, and the border between two atoms of one element moves easily. So a species' gain of Bader electrons overstates what the hole draws from the slab, most of all where its atom is bonded to the surface. A bond here is a distance within about 0.4 Å of the sum of two covalent radii.", "scale": "The calculation gives only differences, so each functional is made to match one measured line of each element, which no shift depends on: F 1s at 694.31 eV in HF gas (as given by Beach, 1985); C 1s at 290.84 eV in CH4 gas (as given by Wang and Chong, 2025); Al 2p3/2 at 72.7 eV from the Fermi level in aluminium (as given by Preobrajenski et al., 2021); Ru 3d5/2 at 280 eV from the Fermi level in ruthenium (as given by the X-Ray Data Booklet).", "known_errors": "Our lab check was on faces of metals, clean and with atoms or small molecules. r²SCAN missed 19 measured shifts of the substrate's own top atoms by 0.07 eV on average, or 20% of their mean size (RPBE by 0.06 eV and PBEsol by 0.06 eV), and by 0.1 at most, and had the right sign in 15 of the 15 of 0.2 eV or more. It missed 34 binding energies by 0.20 eV on average, or 0.05% (RPBE by 0.26 eV and PBEsol by 0.27 eV), and by 0.7 at most. In a change of those from one species or surface to another it missed by 0.29 eV, or 23% of the changes' mean size. That met our own marks. It had no case like this one, with such a species on this sort of substrate, so these values' errors may be larger. The scale of Al and Ru is set in a metallic crystal, and carries over to other materials less well. On such scales r²SCAN's binding energies of gases were off from measurements by -0.1 to +0.1 eV for Sn, -1.2 to -0.3 eV for Ti, -1.1 to -0.3 eV for Cr, +0.3 to +0.4 eV for Fe and +0.2 to +0.9 eV for Co (at most 0.3%), and no other element was tested. A distance between such a line and another element's has that error too, and shifts between like compounds should be surer. On the molecules by which we chose the PAW files, r²SCAN's shifts differed on average from those of all-electron PySCF, whose whole core relaxes, by 0.03 eV for F (3%; 8 molecules; 0.01 eV in the final-state part alone), 0.05 eV for C (1%; 10 molecules; 0.03 eV in the final-state part alone), 0.15 eV for Al (6%; 6 molecules; 0.09 eV in the final-state part alone) and 0.34 eV for Ru (5%; 3 molecules; 0.07 eV in the final-state part alone). In tests on Al, Cu or Ru, a line moved by 0.02 eV on average and 0.07 at most with the holes twice as far apart, at the same coverage (6 holes, in PBEsol); by 0.01 eV on average and 0.02 at most with a finer k-mesh (6 holes, in PBEsol); by 0.04 eV on average and 0.14 at most with a cutoff of 600 eV and exact projectors (6 holes, in r²SCAN). At the top of a tall species the holes' distance moved one by 0.11 eV. No thicker slab of a metal was tested. No shift of a surface species from a free molecule was checked against measurements, and such a one also has the error of the face's vacuum level. The lines are for this coverage, and include the field of the species in the other cells. In three PBEsol tests outside metals, a quarter of the coverage moved a line by 0.14 to 0.37 eV, or 14 to 27% of the species' change to the vacuum level. A line also depends on its structure: bonds 0.02 Å shorter moved one molecule's Hf 4f by 0.22 eV.", "substrate": {"about": "Its own lines are of a hole in a supercell of 128 atoms of the bulk crystal, at the slab's calculated lattice. The scales' crystals have lattices of their own, so even a pure metal's line can differ a little from the one that sets its scale.", "binding_energy_eV": {"Ru 3d5/2": {"r²SCAN": 278.67, "RPBE": 278.71, "PBEsol": 278.68}, "Al 2p3/2": {"r²SCAN": 71.62, "RPBE": 71.71, "PBEsol": 71.67}}, "clean_face's_work_function_eV": {"r²SCAN": 4.75, "RPBE": 4.58, "PBEsol": 4.8}, "work_function_with_the_species_in_r²SCAN_eV": 5.08}, "lines": [{"line": "F 1s", "atom": "F1", "which_is": "F, bonded to Al and Ru of the surface", "atoms_like_it_with_itself": 1, "bond_lengths_ang": {"surface Al": [1.76], "surface Ru": [2.43]}, "height_over_the_clean_face's_outermost_heavy_atom_ang": 1.5, "binding_energy_eV": {"r²SCAN": 684.21, "RPBE": 684.16, "PBEsol": 684.27}, "shifts": [{"from": "free HF's F bonded to H", "eV": {"r²SCAN": -5.36, "RPBE": -5.57, "PBEsol": -5.25}, "initial-state_part_in_r²SCAN_eV": -0.02, "final-state_part_in_r²SCAN_eV": -5.34}], "in_r²SCAN": {"bader_charge_without_and_with_the_hole_e": [-0.83, -0.1], "species'_gain_of_bader_electrons_with_the_hole": 0.34, "correction_for_the_hole's_images_already_included_eV": -0.01}}, {"line": "C 1s", "atom": "C2", "which_is": "C, bonded to 2 Ru and 2 Al of the surface", "atoms_like_it_with_itself": 1, "bond_lengths_ang": {"surface Ru": [1.85, 1.85], "surface Al": [2.36, 2.36]}, "height_over_the_clean_face's_outermost_heavy_atom_ang": 1.1, "binding_energy_eV": {"r²SCAN": 283.26, "RPBE": 283.34, "PBEsol": 283.58}, "shifts": [{"from": "free CH4's C bonded to 4 H", "eV": {"r²SCAN": -2.83, "RPBE": -2.92, "PBEsol": -2.47}, "initial-state_part_in_r²SCAN_eV": 2.36, "final-state_part_in_r²SCAN_eV": -5.19}], "in_r²SCAN": {"bader_charge_without_and_with_the_hole_e": [-0.83, -1.07], "species'_gain_of_bader_electrons_with_the_hole": 1.24, "correction_for_the_hole's_images_already_included_eV": 0.0}}, {"line": "Al 2p3/2", "atom": "Al3", "which_is": "surface Al bonded to 6 Ru and 3 Al, and to F and C of the species", "atoms_like_it_with_itself": 1, "bond_lengths_ang": {"Ru": [2.54, 2.55, 2.58, 2.58, 2.7, 2.7], "Al": [2.96, 2.96, 2.97], "species F": [1.76], "species C": [2.36]}, "height_over_the_clean_face's_outermost_heavy_atom_ang": 0.1, "binding_energy_eV": {"r²SCAN": 72.8, "RPBE": 72.83, "PBEsol": 72.77}, "shifts": [{"from": "the substrate's own line", "eV": {"r²SCAN": 1.18, "RPBE": 1.12, "PBEsol": 1.1}, "initial-state_part_in_r²SCAN_eV": 1.03, "final-state_part_in_r²SCAN_eV": 0.15}], "in_r²SCAN": {"bader_charge_without_and_with_the_hole_e": [2.1, 1.04], "correction_for_the_hole's_images_already_included_eV": 0.0}}, {"line": "Ru 3d5/2", "atom": "Ru4", "which_is": "surface Ru bonded to 6 Al and 4 Ru, and to F of the species", "atoms_like_it_with_itself": 1, "bond_lengths_ang": {"Al": [2.49, 2.55, 2.58, 2.59, 2.65, 2.7], "Ru": [2.87, 2.94, 2.99, 3.01], "species F": [2.43]}, "height_over_the_clean_face's_outermost_heavy_atom_ang": 0.0, "binding_energy_eV": {"r²SCAN": 278.51, "RPBE": 278.55, "PBEsol": 278.55}, "shifts": [{"from": "the substrate's own line", "eV": {"r²SCAN": -0.16, "RPBE": -0.16, "PBEsol": -0.13}, "initial-state_part_in_r²SCAN_eV": 0.01, "final-state_part_in_r²SCAN_eV": -0.17}], "in_r²SCAN": {"bader_charge_without_and_with_the_hole_e": [-1.5, -1.37], "correction_for_the_hole's_images_already_included_eV": 0.0}}, {"line": "Ru 3d5/2", "atom": "Ru5", "which_is": "surface Ru bonded to 6 Al and 4 Ru, and to C of the species", "atoms_like_it_with_itself": 2, "bond_lengths_ang": {"Al": [2.55, 2.58, 2.61, 2.63, 2.63, 2.66], "Ru": [2.92, 2.94, 3.0, 3.01], "species C": [1.85]}, "height_over_the_clean_face's_outermost_heavy_atom_ang": 0.0, "binding_energy_eV": {"r²SCAN": 279.17, "RPBE": 279.18, "PBEsol": 279.15}, "shifts": [{"from": "the substrate's own line", "eV": {"r²SCAN": 0.51, "RPBE": 0.48, "PBEsol": 0.46}, "initial-state_part_in_r²SCAN_eV": 0.44, "final-state_part_in_r²SCAN_eV": 0.07}], "in_r²SCAN": {"bader_charge_without_and_with_the_hole_e": [-1.27, -1.25], "correction_for_the_hole's_images_already_included_eV": 0.0}}, {"line": "Al 2p3/2", "atom": "Al6", "which_is": "surface Al bonded to 6 Ru and 3 Al, and to C of the species", "atoms_like_it_with_itself": 1, "bond_lengths_ang": {"Ru": [2.53, 2.53, 2.57, 2.57, 2.61, 2.61], "Al": [2.92, 3.01, 3.01], "species C": [2.36]}, "height_over_the_clean_face's_outermost_heavy_atom_ang": 0.0, "binding_energy_eV": {"r²SCAN": 72.15, "RPBE": 72.22, "PBEsol": 72.21}, "shifts": [{"from": "the substrate's own line", "eV": {"r²SCAN": 0.53, "RPBE": 0.51, "PBEsol": 0.54}, "initial-state_part_in_r²SCAN_eV": 0.7, "final-state_part_in_r²SCAN_eV": -0.17}], "in_r²SCAN": {"bader_charge_without_and_with_the_hole_e": [1.83, 0.51], "correction_for_the_hole's_images_already_included_eV": 0.0}}], "agreement_of_the_functionals": {"shifts_whose_sign_they_agree_on": 6, "shifts_whose_sign_they_disagree_on": 0, "their_mean_span": "0.16 eV, or 9% of the shifts' mean size"}, "clean_face's_top_atoms'_binding_energies_in_r²SCAN_eV": ["Ru bonded to 6 Al and 4 Ru, 0.0 Å deep: 278.53", "Al bonded to 6 Ru and 4 Al, 0.0 Å deep: 71.71", "Al bonded to 8 Ru and 6 Al, 2.1 Å deep: 71.68", "Ru bonded to 8 Al and 6 Ru, 2.1 Å deep: 278.81"], "structure": {"about": "In Å, with z along the outward normal. The atoms with lines are numbered, and the rest of the species and the slab's nearest atoms follow.", "cell_ang": [[11.907, 0.0, 0.0], [-5.954, 8.42, 0.0], [0.0, 0.0, 18.0]], "atoms": ["F1 0.00 0.00 0.00", "C2 -0.02 3.12 -0.38", "Al3 -0.03 1.01 -1.44", "Ru4 1.41 -1.28 -1.50", "Ru5 1.48 3.06 -1.46", "Al6 -0.03 5.20 -1.48", "Ru -1.52 3.06 -1.46", "Ru -1.46 -1.28 -1.51", "Al 2.92 -3.27 -1.51", "Ru -1.53 7.24 -1.51", "Ru 1.48 7.24 -1.51", "Al -0.02 -1.23 -3.61", "Ru -1.50 5.10 -3.58", "Ru 1.46 5.10 -3.58", "Ru -1.50 0.90 -3.56", "Ru 1.45 0.90 -3.55", "Al 2.99 5.16 -1.51", "Al -0.02 -3.42 -1.53", "Al 2.94 -1.22 -3.60", "Al -0.02 3.00 -3.62", "Al 2.94 0.89 -1.51", "Al 2.98 2.99 -3.65", "Al -0.03 7.21 -3.60", "Ru 4.39 2.98 -1.51", "Ru 1.47 -3.32 -3.61", "Al -2.98 0.88 -1.51"]}, "run_times": ["the ground state of a slab in VASP, in PBEsol and then RPBE and then r²SCAN (66 atoms): 666 s on 16 vCPUs (AMD EPYC).", "a core hole of a slab in VASP, in PBEsol and then RPBE and then r²SCAN, 6 runs (66 atoms): 616 to 1,287 s each on 16 vCPUs (AMD EPYC, Intel Xeon)."]}